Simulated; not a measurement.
{"formula": "HfZr2InN", "space_group": "P4/mmm", "property": "orbital make-up of the electronic states", "method": {"name": "r²SCAN, with Löwdin's projections of the states", "program": "our DFT code", "known_error": "In our tests on 61 crystals, our DFT code and VASP agreed within 0.05 eV on a centre and 1 point on a share nine times in ten, but another choice of orbitals often changes a share by 10 to 60% of itself, and typically moves a centre by 0.1 eV, or by 0.3 for an early metal's d and 0.7 for a metal's p."}, "notes": ["Our DFT code projects the states on free atoms' orbitals, made orthogonal by Löwdin's method, and our own script averages over energy, so counts and shares are approximate.", "A shell's centre is the mean energy of the middle 80% of its filled states, over all its element's atoms, and its marks are the means around their 10% and 90% points. Its count includes its share of the bonds, so a formally empty shell has one too.", "What a shell has below the lowest energy that is counted, as in the 2s bands of N, O and F, is left out, so its count can be short.", "Energies are from the Fermi level, and states are counted down to −12 eV, or −17 for In 5s. A shell may have gaps between its marks, so its centre is a mean and needn't be a level. Weight in a distant band can pull a mark far out, and the centre too.", "Densities of states are of both spins, and are converged to about 5%, except beside narrow peaks and in dips. Those at the Fermi level are averaged over about 0.1 eV, so beside a steep edge they take in its tail.", "The rest of the states lies in shells that aren't named, such as most elements' outer s, or in no orbital, as between the atoms. Most metals' empty p shells aren't projected on, so their neighbours' counts and shares take in part of that weight.", "These states are calculated without spin–orbit coupling, which would split Hf 5d and In 5p."], "structure": {"cell": {"a": 4.601, "c": 4.292}, "sites": [["Hf", "1a", 0, 0, 0], ["Zr", "2e", 0, 0.5, 0.5], ["In", "1c", 0.5, 0.5, 0], ["N", "1b", 0, 0, 0.5]], "relaxed_in": "r²SCAN", "starting_structure": "a calculated one from the Alexandria database"}, "values": {"filled_shells": {"Hf 5d": {"electrons_per_atom": 2.8, "centre_eV": -2.61, "lower_mark_eV": -6.3, "upper_mark_eV": -0.4}, "Zr 4d": {"electrons_per_atom": 3.0, "centre_eV": -2.36, "lower_mark_eV": -6.0, "upper_mark_eV": -0.4}, "In 5s": {"electrons_per_atom": 1.1, "centre_eV": -6.82, "lower_mark_eV": -7.7, "upper_mark_eV": -5.1}, "In 5p": {"electrons_per_atom": 2.4, "centre_eV": -2.82, "lower_mark_eV": -4.7, "upper_mark_eV": -2.0}, "N 2p": {"electrons_per_atom": 4.1, "centre_eV": -5.34, "lower_mark_eV": -6.8, "upper_mark_eV": -3.8}}, "states_at_the_fermi_level_per_eV_per_atom": 0.69, "mean_states_per_eV_per_atom_in_ranges_from_the_fermi_level": {"−1.5 to 0 eV": 0.46, "−0.3 to 0 eV": 0.48, "0 to 0.3 eV": 1.23, "0 to 1.5 eV": 0.8}, "shares_at_the_fermi_level_percent": {"Zr 4d": 72, "Hf 5d": 16, "In 5p": 3, "N 2p": 3, "the rest": 5}, "states_at_the_fermi_level_per_eV_per_atom_of_its_element": {"Hf 5d": 0.55, "Zr 4d": 1.25, "In 5s": 0.017, "In 5p": 0.12, "N 2p": 0.1}}, "ground_state": {"method": "r²SCAN", "program": "our DFT code", "energy_above_hull_meV_per_atom": 100, "magnetic_order": "none"}, "notes_on_the_results": {"notes": ["Within 1.5 eV of the Fermi level the density of states, per eV and atom and averaged over about 0.1 eV, is highest (1.35) at +0.15 eV. It stays above half of that from −0.03 to +0.38 eV. Within 1.5 eV of the Fermi level it is lowest (0.28) at the upper end of that range."]}, "run_times": {"this_property": ["Our DFT code, r²SCAN single point with density of states (5 atoms, 8×8×8 k-mesh, 2,940-point k-mesh for the density of states): 25 s on 4 vCPUs (AMD EPYC)."]}}